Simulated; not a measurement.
{"formula": "Co3(BO3)(PO4)", "space_group": "Cm", "property": "altermagnetism and spin splitting", "method": {"name": "r²SCAN+U (U = 2.3 eV on Co)", "program": "dft", "known_error": "Its classing of a given order agreed with a second analysis for all 137 antiferromagnets in our tests, so it is as sure as the calculated order and structure."}, "notes": ["The remaining notes are on the crystal's structure and ground state.", "In our tests on oxides, the gap in r²SCAN with a U missed measured ones by 0.5 eV on average, and was about as often too wide as too narrow.", "r²SCAN+U can choose the wrong magnetic order, or give one to a crystal that really has none."], "values": {"is_altermagnet": false, "largest_spin_moment_within_a_sphere_μB": 2.6, "best_other_order_less_best_altermagnet_meV_per_magnetic_atom": -2.1}, "structure": {"cell": {"a": 9.823, "b": 12.694, "c": 4.899, "beta": 119.7}, "sites": [["Co", "4b", 0, 0.1106, 0], ["Co", "4b", 0.0176, 0.3578, 0.0544], ["Co", "4b", 0.1921, 0.2457, 0.693], ["B", "4b", 0.3593, 0.2829, 0.3561], ["P", "2a", 0.1898, 0, 0.693], ["P", "2a", 0.6527, 0, 0.7145], ["O", "2a", 0.044, 0, 0.7344], ["O", "2a", 0.1403, 0, 0.3417], ["O", "2a", 0.5669, 0, 0.9072], ["O", "2a", 0.8315, 0, 0.9358], ["O", "4b", 0.1061, 0.4002, 0.5111], ["O", "4b", 0.209, 0.2797, 0.1096], ["O", "4b", 0.2864, 0.0997, 0.8502], ["O", "4b", 0.3888, 0.2781, 0.6622], ["O", "4b", 0.4845, 0.2858, 0.3001]], "relaxed_in": "r²SCAN+U (U = 2.3 eV on Co)", "starting_structure": "a measured one from the Crystallography Open Database"}, "ground_state": {"method": "r²SCAN+U", "program": "dft", "energy_above_hull_meV_per_atom": 5, "magnetic_order": "antiferromagnetic"}, "notes_on_the_results": {"notes": ["In the calculated order, spins are opposed in all of the Co1–Co1 pairs at 2.81 Å and in none of the Co2–Co3 pairs at 3.07 Å. An element's sites are numbered as they come in the structure. The real crystal's pattern can be another.", "It isn't an altermagnet, since a translation takes one spin's atoms to the other's, which makes the two spins' bands the same at every k-point. Of the orders that were searched, the best altermagnet lies 2.1 meV per Co higher. That compares the best order of each sort on the structure and k-points of the search's rougher runs, and so leaves out what each gains by relaxing."]}}